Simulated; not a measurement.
{"formula": "Sr2NiWO6", "space_group": "C2/m", "property": "magnetic ground state among collinear orders", "method": {"name": "r²SCAN+U (U = 2.4 eV on Ni and 3 eV on W)", "program": "dft", "known_error": "On oxides and halides with a U in our tests, it told rightly whether a magnet has a net moment or is an antiferromagnet in 158 of 184, missed measured ordered moments by 0.3 μB on average, and gave an order to 10 of 11 that really have none. Its competing phases and elements may have used any of our builds. Put on one zero, their energies agreed within 0.13 meV per atom in nine of ten, but about one magnetic run in fifty ended in another state."}, "notes": ["The moments are spins alone, and a site's is that within a sphere whose radius is about 0.4 of its atom's shortest bond.", "A label such as O1 counts that element's sites, in the structure's order.", "The values with spin–orbit coupling rest on a further run, with no atom moved and the spins started along c. All the others leave it out.", "In our tests on oxides of divalent Mn or Ni, the gap in r²SCAN with a U was mostly too narrow, by up to 1.8 eV."], "caution": "Some of these results are doubtful; see the notes after them.", "values": {"magnetic_order": "antiferromagnetic", "kind_of_order_is_decided_in_this_method": true, "net_moment_μB_per_formula_unit": 0.0, "site_moments_μB": {"Ni": [1.71, -1.71], "O1": [0.03, -0.03]}, "with_spin_orbit": {"sizes_of_spin_moments_μB": {"Ni": 1.71}}, "without_it_on_the_same_k_points": {"sizes_of_spin_moments_μB": {"Ni": 1.71}}, "list_of_orders": [{"order": "the ground state's order (spins opposed in 2/5 of the Ni–Ni pairs at 5.58 Å and all at 5.62 Å)", "energy_meV_per_magnetic_atom": -13.0}, {"order": "spins opposed in 3/5 of the Ni–Ni pairs at 5.58 Å and none at 5.62 Å", "energy_meV_per_magnetic_atom": -12.8}, {"order": "spins opposed in 4/5 of the Ni–Ni pairs at 5.58 Å and none at 5.62 Å", "energy_meV_per_magnetic_atom": -0.8}, {"order": "spins opposed in 3/5 of the Ni–Ni pairs at 5.58 Å and all at 5.62 Å", "energy_meV_per_magnetic_atom": -0.7}, {"order": "parallel spins", "energy_meV_per_magnetic_atom": 0}]}, "structure": {"cell": {"a": 9.658, "b": 5.571, "c": 5.615, "beta": 125.49}, "sites": [["Sr", "4i", 0.2506, 0, 0.7481], ["Ni", "2a", 0, 0, 0], ["W", "2d", 0, 0.5, 0.5], ["O", "4i", 0.2592, 0, 0.2081], ["O", "8j", 0.0267, 0.258, 0.2868]], "relaxed_in": "r²SCAN+U (U = 2.4 eV on Ni and 3 eV on W)", "starting_structure": "a calculated one from the Alexandria database"}, "measured": ["The measured magnetic order is antiferromagnetic, collinear, of type II, k = (1/2, 0, 1/2), at 1.5 K, by neutron diffraction, on a powder, for the crystal whose published structure has space group I4/m (Su et al., arXiv:2303.14370, 2023).", "The measured ordered moment of its Ni atoms is 1.9 ± 0.2 μB, at 1.5 K, by neutron diffraction, on a powder, for the crystal whose published structure has space group I4/m (Su et al., arXiv:2303.14370, 2023).", "A real order can be non-collinear, or repeat over a longer distance than any of the few arrangements that are calculated.", "An ordered moment that is measured by neutrons includes the orbital part, and in an antiferromagnet is lowered by zero-point fluctuations of the spins, while a calculated one is the spin within a sphere."], "ground_state": {"method": "r²SCAN+U", "program": "dft", "energy_above_hull_meV_per_atom": 0}, "notes_on_the_results": {"notes": ["By their coarse meshes of k-points, the list's energies can be several meV off.", "Spins are opposed in 2/5 of the Ni–Ni pairs at 5.58 Å and in all at 5.62 Å.", "This is the lowest state found from seven collinear starts. The list's distances and energies, per Ni, are from rougher runs with fewer k-points, on the structure relaxed from parallel spins. With the full k-points, and relaxed only where that promised a gain, this state lies 13.0 meV per Ni below parallel spins. Relaxing this order promised next to no gain, so its structure is the one to which the parallel start relaxed. The list leaves out the state without moments, which lies at +2450."]}}